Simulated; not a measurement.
{"formula": "NaUP3O11", "space_group": "P2_1/c", "property": "surface energy and band edges", "of": {"face": "(0 0 1)", "termination": "O, with NaO2 at 0.55 Å beneath it as cut"}, "method": {"name": "r²SCAN on a slab", "program": "dft"}, "notes": ["The cut parts a slightly buckled plane of atoms, and a face that ends in the whole plane can have very different values.", "The cut breaks 4.2 Na–O (2.30 to 2.37 Å) and 2.1 P–O (1.59 Å) bonds per nm², for the two new faces together.", "The slab is bare and stoichiometric. A learned potential (PET-OMat) chose its cut and starting positions, from which r²SCAN relaxed it, with its middle held.", "The values leave out spin–orbit coupling.", "The remaining notes are on the crystal's structure and ground state.", "Where empty 5f levels set the gap, that in r²SCAN can be far narrower than a hybrid functional's, and we haven't tested it against measurement.", "With spin–orbit coupling a gap in r²SCAN is usually too narrow, so it needn't be nearer the real one than the gap without."], "caution": "Some of these results are doubtful; see the notes after them.", "structure": {"cell": {"a": 7.068, "b": 13.495, "c": 9.758, "beta": 105.23}, "sites": [["Na", "4e", 0.2506, 0.0208, 0.0662], ["U", "4e", 0.3803, 0.152, 0.7538], ["P", "4e", 0.0234, 0.6678, 0.3077], ["P", "4e", 0.1594, 0.6281, 0.841], ["P", "4e", 0.3109, 0.6141, 0.1542], ["O", "4e", 0.0494, 0.0956, 0.705], ["O", "4e", 0.0478, 0.587, 0.4124], ["O", "4e", 0.0965, 0.6352, 0.1718], ["O", "4e", 0.1763, 0.2103, 0.2512], ["O", "4e", 0.1725, 0.7439, 0.8752], ["O", "4e", 0.2615, 0.5815, 0.9921], ["O", "4e", 0.2851, 0.6029, 0.7442], ["O", "4e", 0.3493, 0.1703, 0.5705], ["O", "4e", 0.4021, 0.5265, 0.2397], ["O", "4e", 0.4178, 0.1228, 0.9382], ["O", "4e", 0.4225, 0.7085, 0.1784]], "relaxed_in": "r²SCAN", "starting_structure": "a calculated one from the Materials Project", "slab": {"atoms": 128, "thickness_A": 18.8, "surface_cell": {"a": 7.07, "b": 13.5, "gamma": 90.0}}}, "values": {"surface_energy_J_per_m2": null, "ionisation_energy_eV": null, "electron_affinity_eV": null}, "ground_state": {"method": "r²SCAN", "program": "dft", "energy_above_hull_meV_per_atom": 0, "magnetic_order": "none"}, "notes_on_the_results": {"notes": ["More than 3.5 Å below the face, neighbouring atoms move 0.6 Å against each other as the slab relaxes, so it may no longer be a piece of this crystal. So its figures are unreliable, and none is given as a value.", "The remaining notes are on the crystal's structure and ground state.", "The ground state's band edges weren't searched for again with spin–orbit coupling, so its gap with that may be too wide."], "on_the_method": {"known_error": "None applies, since it gives no value."}}, "run_times": {"this_property": ["The learned potential PET-OMat, first guess at the structure, which DFT may not use (64 atoms): 22 s on 4 vCPUs (AMD EPYC).", "The learned potential PET-OMat, screening and relaxations of candidate slabs, 4 runs: from 4.8 min (at most 128 atoms, 1 face) to 21 min (at most 200 atoms, 6 faces) on 16 vCPUs, summing to 53 min.", "r²SCAN relaxation in a fixed cell, 7 runs (cell with vacuum): from 48 s (64 atoms, 6 k-points, 8 steps) to 5.4 min (128 atoms, 6 k-points, 9 steps) on 16 vCPUs (Intel Xeon), summing to 18 min.", "r²SCAN single point, 13 runs: from 20 s (64 atoms, 4 k-points, cell with vacuum) to 3.0 min (192 atoms, 6 k-points, cell with vacuum) on 16 vCPUs (Intel Xeon), summing to 14 min.", "r²SCAN single point with band energies, 5 runs: from 15 s (64 atoms, 12 k-points, bands at 1 k-point) to 6.2 min (192 atoms, 6 k-points, bands at 12 k-points, cell with vacuum) on 16 vCPUs (Intel Xeon), summing to 12 min.", "HSE06 single point with band energies (64 atoms, 12 k-points, bands at 3 k-points): 8.4 min on 32 vCPUs (Intel Xeon).", "HSE06 single point, 2 runs (64 atoms, 4 k-points, cell with vacuum): 17 to 31 min each on 16 vCPUs (Intel Xeon).", "HSE06 single point (128 atoms, 2 k-points, cell with vacuum): 38 min on 32 vCPUs (Intel Xeon).", "Together these used 63 vCPU-hours.", "These runs were for 4 cuts of its faces together."]}}